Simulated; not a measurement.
{"formula": "La3SiO2N3", "space_group": "Fmm2", "property": "Bader charges", "method": {"name": "r²SCAN, with Bader's analysis of the density", "program": "our DFT code", "known_error": "In our tests on over 100 crystals, our DFT code's and VASP's mean charges of an element differed by 0.01 e in the median, and by about 0.3 e at most, in perchlorates, where our DFT code's match a calculation with all the electrons."}, "notes": ["Sites are numbered by element in the order of the structure's list, and are given only where an element's atoms differ by 0.05 e or more.", "A Bader charge is not an oxidation state: in a salt it's usually smaller, and in an alloy it also counts how the atoms share the space.", "Our own script averages the atoms' charges, and gives any maximum of the density on a bond between two like atoms of a non-metal or metalloid to those atoms.", "The remaining notes are on the crystal's structure and ground state.", "The gap in r²SCAN is typically 20 to 30% too narrow, by our tests."], "structure": {"cell": {"a": 9.701, "b": 11.125, "c": 9.554}, "sites": [["La", "4a", 0, 0, 0], ["La", "4a", 0, 0, 0.3452], ["La", "8b", 0.25, 0.25, 0.417], ["La", "8d", 0.1783, 0, 0.6773], ["Si", "8c", 0, 0.2477, 0.1804], ["O", "8c", 0, 0.1543, 0.5406], ["O", "8d", 0.2424, 0, 0.4273], ["N", "8c", 0, 0.1511, 0.8174], ["N", "16e", 0.1403, 0.1514, 0.1787]], "relaxed_in": "r²SCAN", "starting_structure": "a calculated one from the Materials Project"}, "values": {"mean_charges_e": {"La": 1.98, "Si": 3.14, "O": -1.49, "N": -2.04}, "charges_of_unlike_sites_e": {"La1": 1.93, "La2": 1.97, "La3": 2.03, "La4": 1.97, "O1": -1.58, "O2": -1.39}, "mean_basin_volumes_Å3": {"La": 18.0, "Si": 3.2, "O": 13.1, "N": 15.1}}, "ground_state": {"method": "r²SCAN", "program": "our DFT code", "energy_above_hull_meV_per_atom": 26, "magnetic_order": "none"}, "run_times": {"this_property": ["Our DFT code, r²SCAN single point with Bader charges (18 atoms, 144 k-points): 35 s on 4 vCPUs (AMD EPYC)."]}}